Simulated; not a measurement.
{"material": "GaN with Sr on 4.17% of the cation sites and Zr on 4.17% of the cation sites, stress-free", "series": ["GaN with 2 X on cation sites and 2 Zr on cation sites, in a cell of 48 formula units, stress-free: the element X changes", "GaN with 2 Sr on cation sites and 2 X on cation sites, in a cell of 48 formula units, stress-free: the element X changes", "GaN with n Sr on cation sites and n Zr on cation sites, in a cell of 48 formula units, stress-free: the number n changes"], "method": "Plane-wave PAW DFT in our DFT code, with static nuclei, in a neutral periodic cell of 48 formula units, Ga44Sr2Zr2N48. Structures were searched with the learned potential PET-MAD, which also proposed the steps, and relaxed on r²SCAN+rVV10's forces at the k-point (¼, ¼, ¼). Values in r²SCAN, PBEsol and LDA are each relaxed again in that functional, on its own lattice, and HSE06's are single points on the r²SCAN+rVV10 structures. Energies, gaps and charges are taken on four k-points that include Γ, after a search for lower electronic states, which also tries spin in the main method, and in the others if the gap is narrow. A gap is between the last filled and the first empty level there, a defect's included. The smooth cutoff is centred at 570 eV, or 510 eV in HSE06. The cell's size and c/a are free, and it keeps its hexagonal shape. The cations are in one fixed quasi-random arrangement. Coordinations are Hoppe's effective ones, with their weighted bond lengths. The dopants' and vacancies' sites aren't searched again in the reversed state, so it can differ in energy. Uniform reversal is a climbing elastic band on which the columns of atoms along c are held in step. The atoms are otherwise free. A barrier is its top over the starting state. That top wasn't tested for a second unstable direction, so a lower way may lie beside it. The polarisation is half the charge that a reversal moves along c, by Berry phases. Those phases, and the images' and the reversed state's energies, are at (¼, ¼, ¼). The steepest slope is the field along c at which the band's own path would run downhill throughout. Nothing is relaxed in a field, so it only estimates the intrinsic coercive field. Real films switch by nuclei and moving walls, at lower fields. The free path holds no atoms, and its barrier depends on the cell's size. It was searched with PET-MAD, on which its way between the saddles rests. The other methods have only the saddle that is highest in the main one.", "known_errors": ["The checks against measurements give mean differences, for r²SCAN+rVV10 unless another method is named. Our marks were set beforehand. A value's is in brackets, and changes between compositions or stresses have to be within 50% of their size, with 80% going the right way.", "The polarisation, against the remanent one of AlScN, AlBN, AlYN, AlGdN, GaScN and ZnMgO films: 7% off on 15 values (mark 10%); the changes are 37% off; 6 of 6 go the right way. This met our marks.", "The steepest slope of a uniform reversal's energy against its polarisation, in stress-free cells, against alloy films' coercive fields: 4.0 times as large on 9 values (mark 50%). This missed our marks. In clamped AlScN it's 6 times. Films switch by nuclei and moving walls.", "That slope's relative changes, against those of coercive fields: the changes are 39% off; 12 of 14 go the right way. This met our marks.", "Barriers have no measured values. Other dopants weren't checked, nor the effects of vacancies.", "VASP's r²SCAN+rVV10 differs by 1% on 6 barriers (of 228 meV per formula unit on average).", "In undoped crystals, on 24 barriers (of 409 meV per formula unit on average), the differences from the RPA are 3% for r²SCAN+rVV10, 4% for r²SCAN, 8% for PBEsol, 4% for LDA and 2% for HSE06.", "The free path is searched twice, the second time harder, and the lower sound one is kept. ", "Our DFT code warns that the Berry phases' mesh is coarse, but 2×2×4 k-points changed 7 polarisations by 0.2% at most.", "Another quasi-random arrangement of the dopants changed 12 uniform barriers by 4% on average, and 19 meV per formula unit at most."], "starting_state": {"r²SCAN+rVV10": {"a_A": 3.229, "c_A": 5.217, "c_over_a": 1.616, "mean_u": 0.3787, "least_and_most_buckling_of_a_column_A": [0.41, 0.71], "volume_per_cation_site_A3": 23.55, "by_element": {"Ga": {"coordination": 4.0, "bond_A": 1.952, "bader_charge_e": 1.66}, "Sr": {"coordination": 4.0, "bond_A": 2.368, "bader_charge_e": 1.44}, "Zr": {"coordination": 4.0, "bond_A": 2.062, "bader_charge_e": 2.31}, "N": {"coordination": 3.8, "bond_A": 1.957, "bader_charge_e": -1.67}}}, "gap_eV": {"r²SCAN+rVV10": 1.98, "HSE06": 2.91}}, "uniform_reversal": {"by the layered hexagonal structure": {"motion": "Each buckled layer flattens, and buckles the other way.", "barrier_meV_per_formula_unit": {"r²SCAN+rVV10": 428.3, "r²SCAN": 434.2, "PBEsol": 403.0, "LDA": 418.4, "HSE06": 429.9}, "polarisation_uC_per_cm2": {"r²SCAN+rVV10": 128.6, "r²SCAN": 128.0, "PBEsol": 128.3, "LDA": 130.9}, "steepest_slope_as_a_field_there_and_back_MV_per_cm": {"r²SCAN+rVV10": [36.8, 35.6], "r²SCAN": [35.8, 34.2], "PBEsol": [35.1, 34.0], "LDA": [36.7, 35.5]}, "reversed_state's_energy_meV_per_formula_unit": {"r²SCAN+rVV10": 7.0, "r²SCAN": 6.7, "PBEsol": 6.3, "LDA": 6.8}, "r²SCAN+rVV10": {"anions'_mean_travel_against_the_cations_A": 1.267, "effective_charge_of_an_anion_over_that_travel_e": -2.98, "images": {"charge_switched_uC_per_cm2": [0.0, 6.1, 16.5, 34.0, 59.9, 92.2, 129.0, 163.9, 196.1, 222.5, 240.3, 250.9, 257.1], "energy_meV_per_formula_unit": [0.0, 19.6, 75.7, 163.6, 278.2, 383.8, 428.7, 388.0, 284.8, 169.0, 80.4, 25.6, 7.0], "largest_force_left_eV_per_A": 0.03}}, "top": {"r²SCAN+rVV10": {"a_A": 3.36, "c_A": 4.722, "c_over_a": 1.405, "mean_u": 0.5003, "least_and_most_buckling_of_a_column_A": [-0.01, 0.0], "volume_per_cation_site_A3": 23.09, "by_element": {"Ga": {"coordination": 3.6, "bond_A": 1.951, "bader_charge_e": 1.69}, "Sr": {"coordination": 4.7, "bond_A": 2.351, "bader_charge_e": 1.41}, "Zr": {"coordination": 4.5, "bond_A": 2.11, "bader_charge_e": 2.35}, "N": {"coordination": 3.5, "bond_A": 1.957, "bader_charge_e": -1.7}}}, "gap_eV": {"r²SCAN+rVV10": 1.74, "HSE06": 2.54}}}}, "lowest_free_path_found": {"search": "PET-MAD relaxed 10 paths, towards 1 reversed state. The one that was kept, by its r²SCAN+rVV10 top, began as the route by the layered hexagonal structure, taken by single columns. It has 20 high summits in PET-MAD, of which r²SCAN+rVV10 refined 1.", "barrier_meV_per_formula_unit": {"r²SCAN+rVV10": 103.0, "r²SCAN": 97.6, "PBEsol": 97.1, "LDA": 103.5, "HSE06": 95.5}, "r²SCAN+rVV10": {"barrier_eV_per_cell": 4.94, "barrier_over_the_lowest_uniform_one": 0.24, "columns_at_the_top": {"under a fifth of the way": 10, "on their way": 1, "over four fifths of the way": 13}}, "top": {"r²SCAN+rVV10": {"a_A": 3.24, "c_A": 5.296, "c_over_a": 1.635, "mean_u": 0.5146, "least_and_most_buckling_of_a_column_A": [-0.7, 0.78], "volume_per_cation_site_A3": 24.07, "by_element": {"Ga": {"coordination": 3.9, "bond_A": 1.947, "bader_charge_e": 1.66}, "Sr": {"coordination": 4.3, "bond_A": 2.405, "bader_charge_e": 1.45}, "Zr": {"coordination": 4.0, "bond_A": 2.071, "bader_charge_e": 2.33}, "N": {"coordination": 3.8, "bond_A": 1.953, "bader_charge_e": -1.68}}}, "gap_eV": {"r²SCAN+rVV10": 1.69, "HSE06": 2.61}}}, "changes": {"from": "GaN, stress-free", "the barrier to uniform reversal by the layered hexagonal structure, in meV per formula unit": {"r²SCAN+rVV10": -61.9, "r²SCAN": -61.2, "PBEsol": -65.1, "LDA": -68.6, "HSE06": -59.8, "methods_agree_on_the_sign": "yes"}, "the barrier on the lowest free path found, in meV per formula unit": {"r²SCAN+rVV10": -23.2, "r²SCAN": -22.4, "PBEsol": -21.4, "LDA": -23.1, "HSE06": -20.9, "methods_agree_on_the_sign": "yes"}, "the polarisation that reverses by the layered hexagonal structure, in μC/cm²": {"r²SCAN+rVV10": -5.6, "r²SCAN": -5.5, "PBEsol": -5.4, "LDA": -5.7, "methods_agree_on_the_sign": "yes"}}, "r²SCAN+rVV10_structure_at_the_top_by_the_layered_hexagonal_structure": {"cell_A": [[10.08, 0.0, 0.0], [0.0, 11.64, 0.0], [0.0, 0.0, 9.445]], "fractional_positions": {"Ga": "0.0014 0.0012 0.9731; 0.1659 0.2501 0.9719; 0.0005 0.1680 0.2156; 0.1626 0.4178 0.2080; 0.9943 0.0014 0.4659; 0.1589 0.2564 0.4669; 0.0000 0.1678 0.7239; 0.1603 0.4167 0.7284; 0.9978 0.5002 0.9711; 0.1629 0.7520 0.9702; 0.0023 0.6656 0.2164; 0.1634 0.9157 0.2204; 0.9896 0.4994 0.4675; 0.1576 0.7476 0.4678; 0.0005 0.6635 0.7225; 0.1606 0.9158 0.7181; 0.3311 0.9980 0.9708; 0.5008 0.2433 0.9731; 0.3316 0.1705 0.2136; 0.5026 0.4129 0.2139; 0.5066 0.2516 0.4669; 0.3287 0.1616 0.7265; 0.3325 0.5018 0.9670; 0.4998 0.7521 0.9596; 0.3294 0.6698 0.2090; 0.4986 0.9187 0.2208; 0.5047 0.7482 0.4813; 0.3260 0.6725 0.7272; 0.5026 0.9176 0.7209; 0.6679 0.9968 0.9715; 0.8330 0.2473 0.9722; 0.6675 0.1635 0.2155; 0.8342 0.4112 0.2152; 0.6738 0.9980 0.4691; 0.8328 0.2469 0.4675; 0.6715 0.1562 0.7247; 0.8409 0.4136 0.7248; 0.6716 0.5011 0.9601; 0.8375 0.7532 0.9630; 0.8370 0.9204 0.2164; 0.6760 0.4997 0.4812; 0.8374 0.7540 0.4765; 0.6746 0.6733 0.7216; 0.8392 0.9192 0.7231", "Sr": "0.3323 0.0061 0.4702; 0.5036 0.4096 0.7268", "Zr": "0.3278 0.5015 0.4649; 0.6683 0.6674 0.2189", "N": "0.0001 0.0050 0.2133; 0.1627 0.2524 0.2107; 0.0004 0.1659 0.4752; 0.1488 0.4184 0.4616; 0.0007 0.0025 0.7260; 0.1664 0.2521 0.7280; 0.9989 0.1678 0.9644; 0.1676 0.4190 0.9757; 0.9965 0.5011 0.2105; 0.1644 0.7476 0.2136; 0.9955 0.6614 0.4744; 0.1383 0.9041 0.4597; 0.9999 0.4981 0.7282; 0.1619 0.7526 0.7247; 0.9982 0.6662 0.9645; 0.1635 0.9153 0.9795; 0.3331 0.0008 0.2040; 0.5018 0.2475 0.2104; 0.3314 0.2042 0.4642; 0.5133 0.4185 0.4563; 0.3268 0.9946 0.7376; 0.5021 0.2148 0.7294; 0.3303 0.1667 0.9768; 0.4997 0.4186 0.9851; 0.3319 0.5019 0.2258; 0.4913 0.7541 0.2166; 0.3320 0.6782 0.4666; 0.5268 0.9048 0.4804; 0.3077 0.5129 0.7077; 0.5010 0.7457 0.7237; 0.3328 0.6676 0.9703; 0.5009 0.9157 0.9608; 0.6664 0.9964 0.2124; 0.8349 0.2469 0.2234; 0.6675 0.1629 0.4615; 0.8327 0.4124 0.4657; 0.6742 0.9940 0.7287; 0.8308 0.2487 0.7165; 0.6706 0.1637 0.9790; 0.8338 0.4127 0.9742; 0.6702 0.4933 0.2147; 0.8445 0.7550 0.2221; 0.6715 0.6647 0.4642; 0.8349 0.9178 0.4647; 0.6968 0.5151 0.7269; 0.8385 0.7552 0.7173; 0.6695 0.6702 0.9756; 0.8361 0.9161 0.9750"}}, "run_times": ["one route's r²SCAN+rVV10 relaxations and elastic bands in our DFT code, with starts and steps from PET-MAD (96 atoms): 660 s on 8 vCPUs (AMD EPYC 9755).", "a search for paths with PET-MAD, and its r²SCAN+rVV10 saddles in our DFT code, 2 runs (96 atoms): 2,451 to 5,246 s each on 16 vCPUs (Intel Xeon 6975P-C).", "r²SCAN+rVV10 single points in our DFT code, with a search for lower electronic states and Bader charges (96 atoms): 1,096 s on 8 vCPUs (AMD EPYC 9755).", "the phases, bands and saddle relaxed again in r²SCAN, in our DFT code, with steps from PET-MAD (96 atoms): 632 s on 8 vCPUs (AMD EPYC 9755).", "r²SCAN single points in our DFT code, with a search for lower electronic states (96 atoms): 473 s on 8 vCPUs (AMD EPYC 9755).", "the phases, bands and saddle relaxed again in PBEsol, in our DFT code, with steps from PET-MAD (96 atoms): 383 s on 8 vCPUs (AMD EPYC 9755).", "PBEsol single points in our DFT code, with a search for lower electronic states (96 atoms): 227 s on 8 vCPUs (AMD EPYC 9755).", "the phases, bands and saddle relaxed again in LDA, in our DFT code, with steps from PET-MAD (96 atoms): 411 s on 8 vCPUs (AMD EPYC 9755).", "LDA single points in our DFT code, with a search for lower electronic states (96 atoms): 166 s on 8 vCPUs (AMD EPYC 9755).", "HSE06 single points in our DFT code, with a search for lower electronic states (96 atoms): 60 s on one H100.", "r²SCAN+rVV10 single points in our DFT code, with a search for lower electronic states and Berry phases (96 atoms): 619 s on 8 vCPUs (AMD EPYC 9755).", "r²SCAN single points in our DFT code, with a search for lower electronic states and Berry phases (96 atoms): 543 s on 8 vCPUs (AMD EPYC 9755).", "PBEsol single points in our DFT code, with a search for lower electronic states and Berry phases (96 atoms): 166 s on 8 vCPUs (AMD EPYC 9755).", "LDA single points in our DFT code, with a search for lower electronic states and Berry phases (96 atoms): 178 s on 8 vCPUs (AMD EPYC 9755)."]}